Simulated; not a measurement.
{"what": "The passage of one Ti atom through monolayer 1H-MoS₂ with one S vacancy in the upper face.", "series": ["Metals through monolayer 1H-MoS₂ with one S vacancy in the upper face (the metal changes)", "Ti through monolayer 1H-MoS₂ with one S vacancy in the upper face, under biaxial tension (the strain changes)", "Ti through openings in monolayer 1H-MoS₂ (the opening changes)", "Ti through sheets with one chalcogen vacancy in the upper face (the sheet changes)"], "method": "Plane-wave PAW DFT in our DFT code, with a smooth cutoff about 450 eV, Gaussian smearing of 0.01 eV, a dipole correction and a search for lower electronic states at each minimum and top. Structures, and every value that names no other method, are from r²SCAN+rVV10 on Γ alone, at its own lattice constant. The values of HSE06+rVV10, rev-vdW-DF2, RPBE are single points at those structures, and not their own minima or saddles. HSE06's rVV10 has our DFT code's own fitted damping. RPBE has no dispersion. Each value under energies includes the change that r²SCAN+rVV10 gave on a Γ-centred 3×3 k-mesh. The periodic cell is neutral, with one guest, and the sheet free-standing, with no substrate, metal film or field. Energies are static, with no zero-point or thermal terms, and with collinear spin and no spin–orbit coupling.", "search": "The learned potential PET-MAD-S 1.6 proposed the structures: it dropped the atom on up to ten spots of each face (or of one, where they're alike) and put it at 16 random places in the sheet, all within 2.4 Å of the defect's middle, and relaxed 14 ways through, of which 3 had their minima relaxed in DFT. The minima and tops given here were then relaxed in r²SCAN+rVV10, with every atom free and the cell fixed, the tops by a climbing elastic band. The atom was also dropped into the widest channel in r²SCAN+rVV10 itself. The path is the lowest over all those hops, which may be joined through copies by symmetry. Hops that looked far lower than the highest weren't climbed. No path was tried on which the atom stays behind in place of one of the sheet's, so a lower route may exist.", "lab_check": "The barriers are unchecked, as we found no measured one for a metal's passage through a known opening. Against related measurements, mostly on supported sheets or bulk crystals, r²SCAN+rVV10 missed two of our marks. Taking a top under the free atom's energy plus 0.3 eV as passable, it gave 4 of 5 reported outcomes (3 of them inferred with DFT's help), but not the only one that was blocked, Au at bilayer silica. For K on graphene it gave a binding 46% (0.46 eV) stronger, and a height just over 7% lower, than those on graphite, against marks of 25% and 7%. It met our marks on 6 bond lengths in graphene's holes (1.2% off on average; 4 are EXAFS fits of N-doped carbon powders) and on adatoms' sites and magnetism (5 of 6 right, but not Co's site).", "known_errors": "The search can miss a lower path or minimum. A second one, with other random starts and twice the effort, moved 5 of 58 random cases' barriers by over 0.1 eV: one down by 0.4 eV (53%), and four up by 8 to 14%. Another learned potential led DFT to a barrier over 0.1 eV lower in 2 of 27 (by 4 to 5%), and to such a deeper minimum in 1 of 28 (by 7% of its binding). Cells about twice as large moved 10 barriers by 0.05 eV on average (1.5% of their mean, but 45% of the smallest), and their binding energies by up to 7%, though the cases that depend most on the k-mesh weren't among them. In 4 cases VASP, on the same structures, differed by up to 0.02 eV in the barrier (at most 8%) and up to 0.13 eV in the binding energy (29% of that one).", "definitions": "A minimum counts if the guest has pulled none of the sheet's atoms from its place and lies within 3.2 Å of the defect's axis, or else only where no other was found. A landing is the lowest such one that an atom dropped from that side relaxed into, which can lie within the sheet, or at which the proposed paths stopped at over 2.1 Å from the middle on that side, if the way from there has the same top. A barrier is the path's top over that landing, so it leaves out the energy to get away again afterwards. The binding energy is the free atom's and the empty sheet's, less that of the deepest minimum that counts, which needn't lie on the path. A height is over the sheet's middle plane, as that lies about the atom. The solid metal is hcp Ti.", "doubts": ["Some of these results are doubtful; see the notes after them."], "empty_sheet": {"cell": "Mo27S53", "unstrained_lattice_constant_A": 3.172, "faces_are_alike": false, "widest_straight_channel_radius_to_the_nuclei_A": 1.76, "cell_moment_muB": {"r²SCAN+rVV10": 0.0, "HSE06+rVV10": 0.0, "rev-vdW-DF2": 0.0, "RPBE": 0.0}, "highest_filled_and_lowest_empty_level_from_the_upper_vacuum_eV": {"r²SCAN+rVV10": [-6.08, -4.83], "HSE06+rVV10": [-6.37, -4.65]}, "about": "This is the lowest form that was found from starts near the plain cut. One whose atoms have hopped to other sites could be lower.", "largest_move_as_the_opening_relaxed_A": 0.1}, "free_atom_moment_muB": {"r²SCAN+rVV10": 4.0, "HSE06+rVV10": 2.0, "rev-vdW-DF2": 3.47, "RPBE": 3.67}, "outcome": "In r²SCAN+rVV10 the cell's moment is 0 μB at the upper landing and 2 at the top, so the barrier assumes that the spin changes freely on the way.", "energies": {"barrier_from_above_eV": {"r²SCAN+rVV10": 4.83, "HSE06+rVV10": 4.68, "rev-vdW-DF2": 4.77, "RPBE": 4.93}, "barrier_from_below_eV": {"r²SCAN+rVV10": 2.83, "HSE06+rVV10": 2.97, "rev-vdW-DF2": 2.36, "RPBE": 2.71}, "binding_energy_eV": {"r²SCAN+rVV10": 5.18, "HSE06+rVV10": 5.13, "rev-vdW-DF2": 5.57, "RPBE": 4.8}, "top_over_the_free_atom_eV": {"r²SCAN+rVV10": -0.36, "HSE06+rVV10": -0.46, "rev-vdW-DF2": -0.8, "RPBE": 0.13}, "deepest_minimum_over_the_solid_metal_eV": {"r²SCAN+rVV10": -0.31}, "top_over_the_solid_metal_eV": {"r²SCAN+rVV10": 4.52}, "deepest_minimum_over_an_adatom_on_the_perfect_sheet_eV": {"r²SCAN+rVV10": -2.74, "HSE06+rVV10": -2.91, "rev-vdW-DF2": -2.85, "RPBE": -2.72}, "top_over_an_adatom_on_the_perfect_sheet_eV": {"r²SCAN+rVV10": 2.08, "HSE06+rVV10": 1.77, "rev-vdW-DF2": 1.92, "RPBE": 2.21}}, "agreement": {"barrier_from_above": "The 4 functionals span 0.25 eV (5% of r²SCAN+rVV10's value), and agree on the sign.", "binding_energy": "The 4 functionals span 0.77 eV (15% of r²SCAN+rVV10's value), and agree on the sign.", "top_over_the_free_atom": "The 4 functionals span 0.93 eV (258% of r²SCAN+rVV10's value), and differ in sign."}, "rates": {"about": "log₁₀ of the passages a second of an atom at the upper landing, by Arrhenius's law with an assumed, and not calculated, attempt frequency of 10¹³ per second. It leaves out getting away on the far side, and the atom's leaving by easier ways.", "at_100_C": {"r²SCAN+rVV10": -52.2, "HSE06+rVV10": -50.2, "rev-vdW-DF2": -51.4, "RPBE": -53.6, "spread_in_decades": 3.4}, "at_400_C": {"r²SCAN+rVV10": -23.2, "HSE06+rVV10": -22.0, "rev-vdW-DF2": -22.7, "RPBE": -23.9, "spread_in_decades": 1.9}}, "landing_from_above": {"height_A": 1.87, "nearest_neighbours_A": {"Mo": [2.54, 2.54, 2.84], "S": [2.66, 2.66]}, "guest_hirshfeld_moment_muB": 0.0, "guest_bader_charge_e": 1.2, "largest_move_of_a_sheet_atom_A": 0.15, "cell_moment_muB": {"r²SCAN+rVV10": 0.0, "HSE06+rVV10": 0.0, "rev-vdW-DF2": 0.0, "RPBE": 0.0}, "highest_filled_and_lowest_empty_level_from_the_upper_vacuum_eV": {"r²SCAN+rVV10": [-5.47, -4.15], "HSE06+rVV10": [-5.77, -4.02]}}, "landing_from_below": {"height_A": -3.01, "nearest_neighbours_A": {"S": [2.38, 2.39, 2.39], "Mo": [2.98]}, "guest_hirshfeld_moment_muB": 1.82, "guest_bader_charge_e": 1.32, "largest_move_of_a_sheet_atom_A": 0.09, "cell_moment_muB": {"r²SCAN+rVV10": 4.0, "HSE06+rVV10": 4.0, "rev-vdW-DF2": 4.0, "RPBE": 4.0}, "highest_filled_and_lowest_empty_level_from_the_upper_vacuum_eV": {"r²SCAN+rVV10": [-5.19, -4.67], "HSE06+rVV10": [-5.62, -4.42]}}, "top_of_the_path": {"height_A": 0.53, "nearest_neighbours_A": {"S": [2.26, 2.33, 2.57], "Mo": [2.41, 2.51, 2.76, 3.27]}, "guest_hirshfeld_moment_muB": 0.48, "guest_bader_charge_e": 1.35, "sheet_bonds_opened": ["Mo–S from 2.39 to 4.30 Å", "Mo–S from 2.39 to 3.43 Å"], "sheet_bonds_made": ["Mo–S from 3.89 to 2.52 Å", "Mo–S from 3.94 to 2.57 Å"], "largest_move_of_a_sheet_atom_A": 1.4, "cell_moment_muB": {"r²SCAN+rVV10": 2.0, "HSE06+rVV10": 2.0, "rev-vdW-DF2": 0.0, "RPBE": 0.0}, "highest_filled_and_lowest_empty_level_from_the_upper_vacuum_eV": {"r²SCAN+rVV10": [-5.55, -5.09], "HSE06+rVV10": [-5.88, -4.92]}, "energy_of_bending_the_sheet_alone_eV": 6.42}, "path": {"about": "From above to below, in r²SCAN+rVV10, without the finer mesh. Energies count from the landing from above, and the images' include the smearing's entropy.", "steps": [{"minimum_eV": 0.0, "height_A": 1.87, "nearest_neighbours_A": {"Mo": [2.54, 2.54, 2.84], "S": [2.66, 2.66]}}, {"hop": "climbed", "top_eV": 4.76, "images_height_A": [1.87, 1.87, 1.5, 1.19, 0.53, 0.08, -0.32, -0.99, -1.13], "images_eV": [0.0, 1.06, 2.65, 3.29, 4.76, 4.47, 4.66, 3.31, 2.89], "images_cell_moment_muB": [0.0, 0.0, 0.0, 0.0, 2.0, 0.0, 0.0, 0.0, 0.0], "its_dips_relaxed": [{"minimum_eV": 2.89, "height_A": -1.13, "nearest_neighbours_A": {"S": [2.21, 2.31, 2.39, 2.41], "Mo": [2.39, 2.76, 3.07, 3.11]}}]}, {"minimum_eV": 2.89, "height_A": -1.13, "nearest_neighbours_A": {"S": [2.21, 2.31, 2.39, 2.41], "Mo": [2.39, 2.76, 3.07, 3.11]}}, {"hop": "climbed", "top_eV": 3.07, "images_height_A": [-1.13, -1.49, -2.15, -2.65, -3.01], "images_eV": [2.89, 3.07, 2.44, 2.4, 1.97], "images_cell_moment_muB": [0.0, 0.0, 0.0, 2.0, 4.0]}, {"minimum_eV": 1.97, "height_A": -3.01, "nearest_neighbours_A": {"S": [2.38, 2.39, 2.39], "Mo": [2.98]}}], "crosses_this_far_from_the_axis_A": 1.9, "higher_paths_tops_eV": [5.25, 5.33]}, "structures": {"about": "Cartesian positions in Å, from r²SCAN+rVV10, of the guest and of 24 of the sheet's atoms about its way.", "cell": [[14.276, 8.242, 0.0], [-14.276, 8.242, 0.0], [0.0, 0.0, 17.0]], "empty": ["Mo 3.14 -1.81 -0.03", "Mo 1.53 0.89 -0.08", "S 3.08 0.00 1.52", "S 3.16 0.02 -1.60", "Mo -1.53 0.89 -0.08", "S 0.00 0.00 -1.65", "S -1.54 2.67 1.52", "S -1.60 2.73 -1.60", "Mo 0.00 3.63 -0.03", "S 1.54 2.66 1.52", "S 1.60 2.73 -1.60", "Mo -1.58 -4.56 0.00", "Mo -3.14 -1.81 -0.03", "S -1.54 -2.66 1.52", "S -1.56 -2.75 -1.60", "Mo 1.58 -4.56 0.00", "Mo 0.00 -1.77 -0.08", "S 1.54 -2.66 1.52", "S 1.56 -2.75 -1.60", "S -4.72 -2.73 1.55", "S -4.76 -2.75 -1.55", "Mo -4.74 0.92 0.00", "S -3.08 0.00 1.52", "S -3.16 0.02 -1.60"], "landing_from_above": ["Ti -0.39 -0.22 1.71", "Mo 3.18 -1.82 -0.04", "Mo 1.52 0.88 -0.09", "S 3.06 -0.02 1.53", "S 3.19 0.00 -1.59", "Mo -1.60 0.90 -0.22", "S 0.00 0.00 -1.75", "S -1.52 2.63 1.47", "S -1.57 2.83 -1.66", "Mo 0.01 3.66 -0.04", "S 1.52 2.66 1.53", "S 1.59 2.76 -1.59", "Mo -1.58 -4.55 0.00", "Mo -3.17 -1.83 -0.06", "S -1.53 -2.62 1.52", "S -1.66 -2.79 -1.66", "Mo 1.58 -4.55 -0.02", "Mo -0.02 -1.84 -0.22", "S 1.52 -2.63 1.47", "S 1.67 -2.78 -1.66", "S -4.73 -2.73 1.55", "S -4.80 -2.77 -1.55", "Mo -4.73 0.91 0.00", "S -3.03 -0.01 1.52", "S -3.25 -0.04 -1.66"], "landing_from_below": ["Ti 0.00 -1.86 -3.09", "Mo 3.19 -1.80 -0.04", "Mo 1.60 0.90 -0.12", "S 3.10 0.00 1.52", "S 3.23 0.01 -1.62", "Mo -1.60 0.90 -0.12", "S 0.00 0.03 -1.63", "S -1.54 2.65 1.51", "S -1.61 2.77 -1.60", "Mo 0.00 3.64 -0.03", "S 1.54 2.65 1.51", "S 1.61 2.77 -1.60", "Mo -1.58 -4.58 -0.02", "Mo -3.19 -1.80 -0.04", "S -1.55 -2.66 1.50", "S -1.65 -2.78 -1.62", "Mo 1.58 -4.58 -0.02", "Mo 0.00 -1.82 -0.11", "S 1.55 -2.66 1.50", "S 1.65 -2.78 -1.62", "S -4.74 -2.72 1.55", "S -4.80 -2.75 -1.55", "Mo -4.76 0.92 0.00", "S -3.10 0.00 1.52", "S -3.22 0.01 -1.62"], "top_of_the_path": ["Ti -1.00 -1.47 0.55", "Mo 3.46 -2.09 -0.08", "Mo 1.50 1.32 -0.29", "S 2.85 -0.05 1.31", "S 3.11 -0.07 -1.67", "Mo -1.51 1.15 -0.15", "S -0.07 0.20 -1.79", "S -1.51 2.83 1.50", "S -1.65 2.91 -1.71", "Mo -0.02 3.79 -0.13", "S 1.50 2.85 1.46", "S 1.58 3.03 -1.83", "Mo -1.65 -4.65 0.15", "Mo -3.42 -2.01 0.14", "S -1.93 -2.98 1.96", "S -1.64 -2.74 -1.29", "Mo 1.59 -4.63 -0.01", "Mo 1.22 -1.12 -0.29", "S 1.58 -2.72 1.46", "S 1.81 -2.90 -1.72", "S -4.97 -2.86 1.70", "S -4.88 -2.84 -1.52", "Mo -4.69 0.86 0.08", "S -2.87 -0.02 1.56", "S -3.16 -0.10 -1.46"]}, "notes_on_the_results": {"doubts": ["The top is a crossing of two electronic states, and not a smooth saddle. Other functionals would put that crossing elsewhere, so their single points there are probably too low."]}, "run_times": ["relaxation with r²SCAN+rVV10 in our DFT code (3 atoms): 6 s on 8 vCPUs (AMD EPYC).", "starting structures, relaxed by the learned potential PET-MAD-S 1.6 (80 atoms): 50 s on 4 vCPUs (AMD EPYC).", "r²SCAN+rVV10 relaxations in our DFT code, with searches for lower electronic states, 26 runs (80 to 81 atoms): 90 to 1,271 s each on 16 vCPUs (AMD EPYC).", "a search for resting places and paths, by the learned potential PET-MAD-S 1.6 (81 atoms): 2,338 s on 8 vCPUs (AMD EPYC).", "r²SCAN+rVV10 climbing elastic band in our DFT code, with a search for lower electronic states at its top, 6 runs (81 atoms): 736 to 4,885 s each on 16 vCPUs (AMD EPYC).", "single points in our DFT code, with searches for lower electronic states, by r²SCAN+rVV10, rev-vdW-DF2, RPBE, 5 runs (1 to 81 atoms): 459 to 1,947 s each on 16 vCPUs (AMD EPYC).", "HSE06+rVV10 single point in our DFT code, started from r²SCAN+rVV10's, with searches for lower electronic states, 4 runs (80 to 81 atoms): 40 to 70 s each on one H200.", "single points in our DFT code, with searches for lower electronic states, by r²SCAN+rVV10 (80 atoms): 222 s on 16 vCPUs (AMD EPYC).", "HSE06+rVV10 single point in our DFT code, started from r²SCAN+rVV10's, with searches for lower electronic states (1 atoms): 15 s on one H100.", "r²SCAN+rVV10 single points of the free atom in our DFT code, from 2 starts of its spin, with searches for lower electronic states (1 atoms): 104 s on 8 vCPUs (AMD EPYC).", "rev-vdW-DF2 single points of the free atom in our DFT code, from 2 starts of its spin, with searches for lower electronic states (1 atoms): 72 s on 8 vCPUs (AMD EPYC).", "RPBE single points of the free atom in our DFT code, from 2 starts of its spin, with searches for lower electronic states (1 atoms): 42 s on 8 vCPUs (AMD EPYC).", "HSE06+rVV10 single points of the free atom in our DFT code, from 2 starts of its spin, with searches for lower electronic states (1 atoms): 213 s on 8 vCPUs (AMD EPYC).", "r²SCAN+rVV10 relaxation of the solid metal in our DFT code (2 atoms): 10 s on 8 vCPUs (AMD EPYC)."]}